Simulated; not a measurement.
{"series": "Sc on Sb's site in different crystals", "what_changes": "the host, in order of its band gap", "about": "These values are gathered from the members' own records, and the series may have further members that aren't given here. A pair of members is compared in the methods that have both. The methods disagree on it if two put it in opposite orders, each by more than any stated margin, and it's otherwise too close to tell if one is within that margin. Signs are counted likewise. A percentage is null where the mean size is within the margin. Agreement between methods doesn't show that they're right.", "quantities": [{"quantity": "the donor level, at which it stops being positive, in eV below the conduction-band bottom", "methods_and_checks": ["Each member is one guest atom in a supercell at one k-point, corrected for the cell's size, and usually by a larger cell in r²SCAN, which in narrow gaps has four. With VASP its structures were searched for in PBEsol and relaxed in r²SCAN, with rVV10 where that is named. The hybrids HSE06 and DD-RSH-CAM, in our DFT code, start mainly from those and from each other's, and r²SCAN's levels are set against HSE06's band edges, so the three aren't independent. Spin–orbit coupling is left out. Where an element has several sites, members may be on different ones. A value that isn't settled is left out, and the members' own records have further doubts. On 104 measured levels r²SCAN was 14% of the gap off on average, which passed our mark. It missed on 3d metals on a site and in Ge. On 105 measured levels HSE06 was 13% of the gap off on average, which passed our mark. It missed on 3d metals on a site, on interstitials and in Ge. On 98 measured levels DD-RSH-CAM was 16% of the gap off on average, which passed our mark. It missed on 3d metals on a site, on interstitials, in Ge, on single acceptors, on interstitial hydrogen and on 3d metals. The tests of the method as it's run here weren't blind: the calculation, and our rules for which values count, were refined after results on those cases had been seen, though nothing was fitted to them. In earlier blind tests against measurement, all three passed our mark on hydrogen and missed it on single donors, and r²SCAN passed it on 3d metals and missed it on single acceptors. A level in the gap is never negative, so the tally of signs says nothing here."], "members": [{"member": "Sb2Te3 (R-3m)", "note": "None was found in each method."}, {"member": "BiSbTe3 (P2/m)", "note": "None was found in each method."}, {"member": "Sb2Se3 (Pnma)", "note": "It is (+2/0) in each method.", "r²SCAN+rVV10": 1.22, "HSE06": 1.17, "DD-RSH-CAM": 1.14}, {"member": "Sb2S3 (Pnma)", "note": "It is (+2/0) in each method.", "r²SCAN+rVV10": 1.42, "HSE06": 1.35, "DD-RSH-CAM": 1.35}], "agreement": {"margin": 0.05, "all methods": {"on_each_member's_sign": {"agree": 2, "disagree": 0}, "on_each_pair's_order": {"agree": 1, "disagree": 0}}, "HSE06 against r²SCAN+rVV10": {"on_each_member's_sign": {"agree": 2, "disagree": 0}, "on_each_pair's_order": {"agree": 1, "disagree": 0}, "mean_difference": -0.06, "mean_absolute_difference_as_percent_of_the_mean_size": 4.5, "mean_absolute_difference_in_changes_between_members_as_percent_of_their_mean_size": 10.0}, "DD-RSH-CAM against r²SCAN+rVV10": {"on_each_member's_sign": {"agree": 2, "disagree": 0}, "on_each_pair's_order": {"agree": 1, "disagree": 0}, "mean_difference": -0.075, "mean_absolute_difference_as_percent_of_the_mean_size": 5.7, "mean_absolute_difference_in_changes_between_members_as_percent_of_their_mean_size": 5.0}}}, {"quantity": "formation energy from the elements at 0 K, with the Fermi level in mid-gap, in eV", "methods_and_checks": ["The guest comes from its element at 0 K, and any atom that it replaces returns to its own, so no compound limits their chemical potentials. The Fermi level is in the middle of HSE06's gap, and each method has its own lowest charge there. The elements have r²SCAN's structures and magnetic orders in each method, but for weak moments and moves worth under 0.05 eV, and any change that r²SCAN found in a larger supercell is added in each. Unless it's noted otherwise, the r²SCAN and rev-vdW-DF2 values are VASP's, shifted by our DFT code's difference from it on single points in r²SCAN. The HSE06 value comes from the same code and supercells as its levels, with no dispersion forces. The rev-vdW-DF2 value comes from single points in VASP on r²SCAN's structures and spins, at each charge within 0.5 eV of the lowest in r²SCAN. HSE06's and rev-vdW-DF2's formation energies haven't been checked against measurements."], "members": [{"member": "Sb2Te3 (R-3m)", "note": "HSE06's value rests on elemental Sc, and a hybrid is poorly suited to a metal with partly filled d bands.", "r²SCAN+rVV10": -3.16, "HSE06": -3.31, "rev-vdW-DF2": -2.69}, {"member": "BiSbTe3 (P2/m)", "note": "HSE06's value rests on elemental Sc, and a hybrid is poorly suited to a metal with partly filled d bands.", "r²SCAN+rVV10": -3.11, "HSE06": -3.26, "rev-vdW-DF2": -2.61}, {"member": "Sb2Se3 (Pnma)", "note": "HSE06's value rests on elemental Sc, and a hybrid is poorly suited to a metal with partly filled d bands.", "r²SCAN+rVV10": -3.6, "HSE06": -3.71, "rev-vdW-DF2": -3.12}, {"member": "Sb2S3 (Pnma)", "note": "HSE06's value rests on elemental Sc, and a hybrid is poorly suited to a metal with partly filled d bands.", "r²SCAN+rVV10": -4.11, "HSE06": -4.24, "rev-vdW-DF2": -3.66}], "agreement": {"margin": 0.1, "all methods": {"on_each_member's_sign": {"agree": 4, "disagree": 0}, "on_each_pair's_order": {"agree": 5, "disagree": 0, "too_close_to_tell": 1}}, "HSE06 against r²SCAN+rVV10": {"on_each_member's_sign": {"agree": 4, "disagree": 0}, "on_each_pair's_order": {"agree": 5, "disagree": 0, "too_close_to_tell": 1}, "mean_difference": -0.135, "mean_absolute_difference_as_percent_of_the_mean_size": 3.9, "mean_absolute_difference_in_changes_between_members_as_percent_of_their_mean_size": 4.1}, "rev-vdW-DF2 against r²SCAN+rVV10": {"on_each_member's_sign": {"agree": 4, "disagree": 0}, "on_each_pair's_order": {"agree": 5, "disagree": 0, "too_close_to_tell": 1}, "mean_difference": 0.475, "mean_absolute_difference_as_percent_of_the_mean_size": 13.6, "mean_absolute_difference_in_changes_between_members_as_percent_of_their_mean_size": 4.7}}}]}